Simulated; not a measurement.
{"formula": "KPrSiSe4", "space_group": "P2_1", "property": "large polarons", "method": {"name": "r²SCAN+rVV10, by Fröhlich's model and Feynman's solution of it, from the band masses, the Born charges and the vibrations at Γ, with the response to a field in r²SCAN", "program": "our DFT code", "known_error": "In our tests on six simple semiconductors and halides, the electrons' coupling lay within 20% of the value that follows from measurements in five (listed by Devreese, arXiv:cond-mat/0004497) and was half of it in CuCl (whose measured phonon we took from memory), and holes, edges of d or f bands and compounds of Pb, Bi or Po weren't tested; none of those tests used our PAW files with 4f in the core."}, "notes": ["Spin–orbit coupling is left out. Where an edge is made of the levels of Se, other than s levels, it can change that carrier's mass severalfold, and the other values change with the mass.", "With 4f held in the core, the band edges are those of the other electrons, and the real crystal may have a 4f level between them.", "Masses are in electron masses, at the polar phonons' energy from each band edge, and α is the Fröhlich coupling. The model leaves out short-range forces, which can trap a carrier whatever its α.", "Here k is in the reciprocal vectors of the cell that is given.", "The remaining notes are on the crystal's structure and ground state.", "Pr is calculated as trivalent, with its 4f electrons held in the core, so their moment and levels are left out. Its PAW file is pslibrary's, regenerated with an added f projector that was set by agreement with VASP.", "The gap in r²SCAN+rVV10 is usually too narrow, but the 4f levels that are left out, above all Pr's and Tb's, can really lie inside a wide gap, and make the real one narrower still."], "structure": {"cell": {"a": 6.778, "b": 6.969, "c": 8.874, "beta": 107.9}, "sites": [["K", "2a", 0.2337, 0, 0.4348], ["Pr", "2a", 0.2706, 0.009, 0.9478], ["Si", "2a", 0.2851, 0.4796, 0.1865], ["Se", "2a", 0.0895, 0.478, 0.3492], ["Se", "2a", 0.093, 0.4382, 0.9287], ["Se", "2a", 0.4751, 0.7402, 0.7631], ["Se", "2a", 0.4856, 0.7476, 0.2229]], "relaxed_in": "r²SCAN+rVV10", "starting_structure": "a calculated one from the Materials Project"}, "values": {"electron_frohlich_coupling": 2.63, "electron_polaron_binding_meV": 57, "electron_polaron_mass_m_e": 2.1, "hole_frohlich_coupling": 2.54, "hole_polaron_binding_meV": 57, "hole_polaron_mass_m_e": 1.6, "mean_longitudinal_polar_phonon_meV": 21}, "ground_state": {"method": "r²SCAN+rVV10", "program": "our DFT code", "energy_above_hull_meV_per_atom": 0, "magnetic_order_without_4f_moments": "none"}, "notes_on_the_results": {"notes": ["ε∞ is 5.09 and ε₀ is 9.85, and 1/ε∞ − 1/ε₀, as a mean over directions, is 0.0937. The longitudinal polar modes that screen most lie between 9 and 54 meV. One mean stands for them only roughly.", "Electrons, at a point near k = (0.43, 0, −0.16): the conductivity mass is 1.1, and α uses ⟨√m⟩² = 1.2. Summed over the polar modes, α is 2.63, and with a mean phonon of 21 meV the length √(ħ/2mω) is 12.5 Å. The polaron is bound by 57.3 meV, and its mass is 2.1. With the band's anisotropy, the coupling adds to the polaron's mass, to first order, as α = 3.05 would in a round band. By direction and band, the masses run from about 0.69 to 3.8 or more, so one mass stands for them only roughly.", "Holes, at Γ: the conductivity mass is 0.64, and α uses ⟨√m⟩² = 1.1. Summed over the polar modes, α is 2.54, and with a mean phonon of 22 meV the length √(ħ/2mω) is 12.4 Å. The polaron is bound by 56.9 meV, and its mass is 1.6. With the band's anisotropy, the coupling adds to the polaron's mass, to first order, as α = 4.44 would in a round band. By direction and band, the masses run from about 0.21 to 8.9 or more, so one mass stands for them only roughly. The band is no ellipsoid, and by a rough estimate its warping could change the polaron's mass by a tenth to a fifth. Another valley at a point near k = (0.42, 0, −0.52), 0.05 eV further from the gap, is left out.", "Each band within 0.12 eV of an edge is calculated out to 0.4 Å⁻¹ from it, and interpolated smoothly between the calculated directions. The conductivity mass is from the carriers' mean squared speed in those bands, by Boltzmann's weights. Their kT is set to two fifths of the phonons' energy, so that a parabolic band's current would be carried at that energy.", "For the coupling and the range of masses, a band is taken as a parabola in each direction, which understates α and the polaron's mass where it flattens further out. Where it doesn't reach the phonons' energy, the parabola is fitted where it comes nearest to that, and is rough. In the coupling, a split-off band counts by its Boltzmann factor at 300 K, or is left out if it's over 0.04 eV away and flat in some direction. A polaron's mass is the conductivity mass times the factor that Feynman's whole solution gives for the ellipsoid that best fits its band."]}, "run_times": {"this_property": ["Our DFT code, r²SCAN+rVV10 finite-difference Γ-point phonons with their ground state (14 atoms, 40 k-points): 24 min on 16 vCPUs (AMD EPYC).", "Our DFT code, r²SCAN DFPT permittivity and Born charges with their ground state (14 atoms, 40 k-points, 192-point k-mesh for the field's response in a reduced basis): 6.3 min on 16 vCPUs (AMD EPYC).", "Our DFT code, r²SCAN+rVV10 single point with band energies, 3 runs (14 atoms, 24 k-points): from 11 s (bands at 20 k-points) to 32 s (bands at 197 k-points) on 16 vCPUs (AMD EPYC), summing to 67 s.", "Our DFT code, r²SCAN+rVV10 single point with band energies, 3 runs (14 atoms, 24 k-points): from 15 s (bands at 1 k-point) to 23 s (bands at 15 k-points) on 4 vCPUs (AMD EPYC), summing to 58 s.", "Our DFT code, r²SCAN+rVV10 single point with band energies, 3 runs (14 atoms, 24 k-points): from 25 s to 39 s (both of those: bands at 10 k-points) on 16 vCPUs (Intel Xeon), summing to 1.7 min.", "Together these used 9.0 vCPU-hours."]}}